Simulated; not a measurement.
{"material": "La₀.₅Bi₀.₅AlO₃/KSbO₃ on NdGaO₃(001)", "family": "junctions of perovskite oxides", "design": {"substrate": "NdGaO3", "face": "001", "first": "La0.5Bi0.5AlO3", "second": "KSbO3"}, "junction": "La₀.₅Bi₀.₅AlO₃/KSbO₃ on NdGaO₃(001)", "structure": "perovskite", "substrate": "NdGaO₃", "face": "(001)", "method": {"program": "dft", "version": "0.2.0 for most permittivities and relaxations of superlattices", "settings": "PAW at 520 eV. Each layer is relaxed in r²SCAN as a strained bulk crystal. Its band edges are those of a dielectric-dependent hybrid, which is PBE0 with its share of exact exchange set once to the inverse of the layer's electronic permittivity in r²SCAN. r²SCAN adds the shifts from a finer k-mesh and from spin–orbit coupling. The potentials at the atoms of an r²SCAN superlattice line up the two layers, whose middles are held while the interfaces relax, and the barriers are the mean of its two interfaces'."}, "check_against_measurements": {"summary": "The barrier for holes was compared with five measured junctions (Schafranek et al., 2011; Treske et al., 2015; Baniecki et al., 2017; Kim et al., 2019; Hoffmann et al., 2026), which are too few for a verdict. Two of the five are photoemission values that their authors think 0.3 and 0.4 eV too small, and two more junctions were left out since laboratories disagree. Its mean error was 0.58 eV in a value, more than the measured values' mean size of 0.34 eV, and 0.43 eV in a change between two junctions, which beats predicting no change (0.73 eV) only through one of the five. Two barriers calculated as 1.1 eV were measured as 0.16 and 0.30 eV, and one calculated as −0.54 eV as 0.15 eV. HSE06, which hadn't been chosen beforehand, did better on the same five, with 0.37 eV in a value and 0.16 eV in a change. The barrier for electrons did worse than predicting no change, with a mean error of 1.2 eV on six junctions, whose values were derived from valence offsets and gaps, or from tunnelling fits that their authors call underestimates (Kim et al., 2017 and 2019; Cho et al., 2021). Alloys and the gaps are unchecked.", "properties": {"barrier for holes": {"bar": "missed, with too few cases, an error in a change of 0.43 eV, against a bar of 0.35 and 0.73 for predicting no change, and an error in a value of 0.58 eV, against a bar of 0.17", "least_change_taken_as_resolved": "0.75 eV"}}, "failed": {"barrier for electrons": "an error in a change of 0.83 eV, against a bar of 0.13 and 0.27 for predicting no change"}}, "warnings": "An alloy is one small ordered cell, the interfaces are undoped, and the atoms don't vibrate. Whether a layer could be grown, or would relax its strain, separate or take another structure, is untested. Each bulk layer keeps a centre of inversion, so a ferroelectric is calculated unpolarised. The superlattice's free planes can polarise. In five junctions with a titanate, barring their moves in the plane changed the r²SCAN line-up by up to 0.05 eV. Relaxed in the DFT code's r²SCAN, eleven alloys' lattice constants lay from 0.1% below to 0.8% above the interpolated ones, so an alloy's strains can be out by that much. Two B cations in equal amounts are in rock-salt order, whose gap may be far from a random alloy's. The layers share an AO plane at one interface and a BO₂ plane at the other, and the barriers are the mean of the two. Those planes leave no charge even where the cations' valences differ, so any electron gas is left out.", "definitions": "The barrier for electrons is the second layer's conduction edge less the first's, and that for holes is the first's valence edge less the second's. Of the four methods, the last is the result, and the only one that the check against measurements speaks of. The substrate only sets the lattice in the plane. Strain is positive under tension, against a lattice that in an alloy is interpolated linearly between calculated ones.", "barriers_from_the_first_layer_into_the_second_eV": {"r²SCAN": {"electrons": -4.091, "holes": 0.553}, "HSE06": {"electrons": -4.27, "holes": 0.809}, "dielectric-dependent hybrid": {"electrons": -4.211, "holes": 0.964}, "that hybrid with spin–orbit coupling": {"electrons": -3.512, "holes": 0.934}}, "calculated_alignment": "staggered (type II)", "layers": [{"material": "La₀.₅Bi₀.₅AlO₃", "is_an_ordered_model_of_an_alloy": true, "strains_along_the_cell_vectors_in_the_plane_percent": [2.13, 2.13], "principal_strains_in_the_plane_percent": [2.13, 2.13], "strain_along_the_growth_percent": -1.3, "mean_bonds_A": {"Al–O": 1.922}, "mean_B_O_B_angles_degrees": {"in the plane": 168.4, "across the plane": 170.3}, "electronic_permittivity_r2scan": 4.95, "share_of_exact_exchange": 0.202, "orbitals_of_the_edges_r2scan": {"valence": {"O 2p": 0.898, "La 5d": 0.008, "Bi 6s": 0.073, "Bi 6p": 0.011}, "conduction": {"O 2s": 0.118, "O 2p": 0.078, "Al 3p": 0.023, "La 5s": 0.01, "La 6s": 0.036, "La 5d": 0.019, "La 4f": 0.028, "Bi 6s": 0.019, "Bi 6p": 0.665}}, "gap_eV": {"r²SCAN": 4.128, "HSE06": 4.856, "dielectric-dependent hybrid": 5.191, "that hybrid with spin–orbit coupling": 4.522}, "structure_before_relaxing_A": {"symbols": ["O", "O", "O", "O", "O", "O", "O", "O", "O", "O", "O", "O", "Al", "Al", "Al", "Al", "La", "Bi", "La", "Bi"], "cell": [[5.47, 0.0, 0.0], [0.0, 5.47, 0.0], [0.0, 0.0, 7.479879]], "positions": [[1.23075, 1.50425, -0.186985], [3.96575, 1.23075, 0.186985], [1.50425, 4.23925, -0.186985], [4.23925, 3.96575, 0.186985], [0.273517, 0.0, 1.86997], [2.461483, 2.735, 1.86997], [1.50425, 1.23075, 3.926925], [4.23925, 1.50425, 3.552954], [1.23075, 3.96575, 3.926925], [3.96575, 4.23925, 3.552954], [-0.273517, 0.0, 5.609909], [3.008517, 2.735, 5.609909], [0.0, 0.0, 0.0], [2.735, 2.735, 0.0], [0.0, 0.0, 3.73994], [2.735, 2.735, 3.73994], [2.735, 0.0, 1.86997], [0.0, 2.735, 1.86997], [2.735, 0.0, 5.609909], [0.0, 2.735, 5.609909]]}, "structure_after_relaxing_A": {"symbols": ["O", "O", "O", "O", "O", "O", "O", "O", "O", "O", "O", "O", "Al", "Al", "Al", "Al", "La", "Bi", "La", "Bi"], "cell": [[5.47, 0.0, 0.0], [0.0, 5.47, 0.0], [0.0, -1.2e-05, 7.476877]], "positions": [[1.384693, 1.354902, 7.281059], [4.085331, 1.354942, 0.195807], [1.384669, 4.115046, 7.281071], [4.085307, 4.115086, 0.195819], [0.245284, -3e-06, 1.869219], [2.66207, 2.734997, 1.869219], [1.384669, 1.354936, 3.934246], [4.085307, 1.354908, 3.54262], [1.384693, 4.11508, 3.934258], [4.085331, 4.115052, 3.542632], [5.224716, -9e-06, 5.607658], [2.80793, 2.734991, 5.607658], [0.0, 0.0, 0.0], [2.735, 2.735, 0.0], [0.0, -6e-06, 3.738439], [2.735, 2.734994, 3.738439], [2.656579, -3e-06, 1.869219], [-0.387059, 2.734997, 1.869219], [2.813421, -9e-06, 5.607658], [0.387059, 2.734991, 5.607658]]}}, {"material": "KSbO₃", "is_an_ordered_model_of_an_alloy": false, "strains_along_the_cell_vectors_in_the_plane_percent": [-2.43, -2.43], "principal_strains_in_the_plane_percent": [-2.43, -2.43], "strain_along_the_growth_percent": 1.12, "mean_bonds_A": {"Sb–O": 1.962}, "mean_B_O_B_angles_degrees": {"in the plane": 170.3, "across the plane": 179.9}, "electronic_permittivity_r2scan": 4.3, "share_of_exact_exchange": 0.233, "orbitals_of_the_edges_r2scan": {"valence": {"O 2p": 0.999}, "conduction": {"O 2s": 0.169, "O 2p": 0.4, "Sb 5s": 0.421, "K 4s": 0.009}}, "gap_eV": {"r²SCAN": 0.589, "HSE06": 1.395, "dielectric-dependent hybrid": 1.944, "that hybrid with spin–orbit coupling": 1.944}, "structure_before_relaxing_A": {"symbols": ["O", "O", "O", "O", "O", "O", "O", "O", "O", "O", "O", "O", "Sb", "Sb", "Sb", "Sb", "K", "K", "K", "K"], "cell": [[5.47, 0.0, 0.0], [0.0, 5.47, 0.0], [0.0, 0.0, 8.046701]], "positions": [[1.23075, 1.50425, -0.201144], [3.96575, 1.23075, 0.201144], [1.50425, 4.23925, -0.201144], [4.23925, 3.96575, 0.201144], [0.273532, 0.0, 2.011675], [2.461468, 2.735, 2.011675], [1.50425, 1.23075, 4.224495], [4.23925, 1.50425, 3.822206], [1.23075, 3.96575, 4.224495], [3.96575, 4.23925, 3.822206], [-0.273532, 0.0, 6.035026], [3.008532, 2.735, 6.035026], [0.0, 0.0, 0.0], [2.735, 2.735, 0.0], [0.0, 0.0, 4.023351], [2.735, 2.735, 4.023351], [2.735, 0.0, 2.011675], [0.0, 2.735, 2.011675], [2.735, 0.0, 6.035026], [0.0, 2.735, 6.035026]]}, "structure_after_relaxing_A": {"symbols": ["O", "O", "O", "O", "O", "O", "O", "O", "O", "O", "O", "O", "Sb", "Sb", "Sb", "Sb", "K", "K", "K", "K"], "cell": [[5.47, 0.0, 0.0], [0.0, 5.47, 0.0], [0.0, -0.000518, 8.01791]], "positions": [[1.251011, 1.48353, 8.017014], [3.986011, 1.250952, 0.000896], [1.483989, 4.21853, 8.017014], [4.218989, 3.985952, 0.000896], [0.001069, -0.00013, 2.004478], [2.733931, 2.73487, 2.004478], [1.483989, 1.250692, 4.009851], [4.218989, 1.483789, 4.008059], [1.251011, 3.985692, 4.009851], [3.986011, 4.218789, 4.008059], [5.468931, -0.000389, 6.013433], [2.736069, 2.734611, 6.013433], [0.0, 0.0, 0.0], [2.735, 2.735, 0.0], [0.0, -0.000259, 4.008955], [2.735, 2.734741, 4.008955], [2.735326, -0.00013, 2.004478], [-0.000326, 2.73487, 2.004478], [2.734674, -0.000389, 6.013433], [0.000326, 2.734611, 6.013433]]}}], "superlattice": {"thicknesses_A": {"KSbO₃": 22.0, "La₀.₅Bi₀.₅AlO₃": 24.3}, "atoms_held": [1, 3, 6, 8, 11, 14, 17, 20, 23, 26, 29, 31, 34, 36, 39, 42, 45, 48, 51, 53, 56, 59, 63, 66, 70, 73, 76, 79, 82, 85, 89, 92, 95, 98, 102, 105, 108, 111, 115, 118], "structure_before_relaxing_A": {"symbols": ["O", "O", "O", "O", "O", "O", "O", "O", "O", "O", "O", "O", "O", "O", "O", "O", "O", "O", "O", "O", "O", "O", "O", "O", "O", "O", "O", "O", "O", "O", "O", "O", "O", "Sb", "Sb", "Sb", "Sb", "Sb", "Sb", "Sb", "Sb", "Sb", "Sb", "Sb", "K", "K", "K", "K", "K", "K", "K", "K", "K", "K", "K", "O", "O", "O", "O", "O", "O", "O", "O", "O", "O", "O", "O", "O", "O", "O", "O", "O", "O", "O", "O", "O", "O", "O", "O", "O", "O", "O", "O", "O", "O", "O", "O", "O", "O", "O", "O", "O", "O", "O", "Al", "Al", "Al", "Al", "Al", "Al", "Al", "Al", "Al", "Al", "Al", "Al", "Al", "La", "La", "La", "Bi", "Bi", "Bi", "La", "La", "La", "La", "Bi", "Bi", "Bi"], "cell": [[5.47, 0.0, 0.0], [0.0, 5.47, 0.0], [0.0, -0.001464, 46.349103]], "positions": [[1.251011, 1.482585, 46.348207], [1.251011, 1.48353, 8.017014], [1.251011, 1.483012, 16.034924], [3.986011, 1.250434, 8.018806], [3.986011, 1.249916, 16.036716], [1.483989, 4.217585, 46.348207], [1.483989, 4.21853, 8.017014], [1.483989, 4.218012, 16.034924], [4.218989, 3.985434, 8.018806], [4.218989, 3.984916, 16.036716], [0.001069, 5.46987, 2.004478], [0.001069, 5.469352, 10.022388], [0.001069, 5.468834, 18.040298], [2.733931, 2.73487, 2.004478], [2.733931, 2.734352, 10.022388], [2.733931, 2.733834, 18.040298], [1.483989, 1.250692, 4.009851], [1.483989, 1.250174, 12.027761], [1.483989, 1.249656, 20.045671], [4.218989, 1.483789, 4.008059], [4.218989, 1.483271, 12.025969], [4.218989, 1.482753, 20.043879], [1.251011, 3.985692, 4.009851], [1.251011, 3.985174, 12.027761], [1.251011, 3.984656, 20.045671], [3.986011, 4.218789, 4.008059], [3.986011, 4.218271, 12.025969], [3.986011, 4.217753, 20.043879], [5.468931, 5.469611, 6.013433], [5.468931, 5.469093, 14.031343], [2.736069, 2.734611, 6.013433], [2.736069, 2.734093, 14.031343], [2.736069, 2.733575, 22.049253], [0.0, 0.0, -0.0], [0.0, 5.469482, 8.01791], [0.0, 5.468964, 16.03582], [2.735, 2.734482, 8.01791], [2.735, 2.733964, 16.03582], [0.0, 5.469741, 4.008955], [0.0, 5.469223, 12.026865], [0.0, 5.468705, 20.044775], [2.735, 2.734741, 4.008955], [2.735, 2.734223, 12.026865], [2.735, 2.733705, 20.044775], [2.735326, 5.46987, 2.004478], [2.735326, 5.469352, 10.022388], [2.735326, 5.468834, 18.040298], [5.469674, 2.73487, 2.004478], [5.469674, 2.734352, 10.022388], [5.469674, 2.733834, 18.040298], [2.734674, 5.469611, 6.013433], [2.734674, 5.469093, 14.031343], [0.000326, 2.734611, 6.013433], [0.000326, 2.734093, 14.031343], [0.000326, 2.733575, 22.049253], [1.384693, 1.353486, 23.722654], [1.384693, 1.353475, 31.199531], [1.384693, 1.353462, 38.676408], [4.085331, 1.353514, 24.114279], [4.085331, 1.353502, 31.591156], [4.085331, 1.35349, 39.068032], [4.085331, 1.354942, 0.195807], [1.384669, 4.11363, 23.722666], [1.384669, 4.113619, 31.199543], [1.384669, 4.113606, 38.67642], [4.085307, 4.113658, 24.114291], [4.085307, 4.113646, 31.591168], [4.085307, 4.113634, 39.068045], [4.085307, 4.115086, 0.195819], [0.245284, 5.46857, 25.787691], [0.245284, 5.468558, 33.264568], [0.245284, 5.468546, 40.741445], [2.66207, 2.73357, 25.787691], [2.66207, 2.733558, 33.264568], [2.66207, 2.733545, 40.741445], [1.384669, 1.353508, 27.852718], [1.384669, 1.353496, 35.329594], [1.384669, 1.353484, 42.806472], [4.085307, 1.35348, 27.461092], [4.085307, 1.353468, 34.937969], [4.085307, 1.353456, 42.414846], [1.384693, 4.113652, 27.85273], [1.384693, 4.11364, 35.329607], [1.384693, 4.113628, 42.806484], [4.085331, 4.113624, 27.461104], [4.085331, 4.113612, 34.93798], [4.085331, 4.1136, 42.414858], [5.224716, 5.468576, 22.049253], [5.224716, 5.468564, 29.52613], [5.224716, 5.468552, 37.003006], [5.224716, 5.46854, 44.479884], [2.80793, 2.733564, 29.52613], [2.80793, 2.733551, 37.003006], [2.80793, 2.733539, 44.479884], [0.0, 5.468572, 23.918472], [0.0, 5.46856, 31.395349], [0.0, 5.468548, 38.872226], [2.735, 2.733572, 23.918472], [2.735, 2.73356, 31.395349], [2.735, 2.733548, 38.872226], [2.735, 2.735, -0.0], [0.0, 5.468566, 27.656911], [0.0, 5.468554, 35.133788], [0.0, 5.468542, 42.610665], [2.735, 2.733566, 27.656911], [2.735, 2.733554, 35.133788], [2.735, 2.733542, 42.610665], [2.656579, 5.46857, 25.787691], [2.656579, 5.468558, 33.264568], [2.656579, 5.468546, 40.741445], [5.082941, 2.73357, 25.787691], [5.082941, 2.733558, 33.264568], [5.082941, 2.733545, 40.741445], [2.813421, 5.468576, 22.049253], [2.813421, 5.468564, 29.52613], [2.813421, 5.468552, 37.003006], [2.813421, 5.46854, 44.479884], [0.387059, 2.733564, 29.52613], [0.387059, 2.733551, 37.003006], [0.387059, 2.733539, 44.479884]]}, "structure_after_relaxing_A": {"symbols": ["O", "O", "O", "O", "O", "O", "O", "O", "O", "O", "O", "O", "O", "O", "O", "O", "O", "O", "O", "O", "O", "O", "O", "O", "O", "O", "O", "O", "O", "O", "O", "O", "O", "Sb", "Sb", "Sb", "Sb", "Sb", "Sb", "Sb", "Sb", "Sb", "Sb", "Sb", "K", "K", "K", "K", "K", "K", "K", "K", "K", "K", "K", "O", "O", "O", "O", "O", "O", "O", "O", "O", "O", "O", "O", "O", "O", "O", "O", "O", "O", "O", "O", "O", "O", "O", "O", "O", "O", "O", "O", "O", "O", "O", "O", "O", "O", "O", "O", "O", "O", "O", "Al", "Al", "Al", "Al", "Al", "Al", "Al", "Al", "Al", "Al", "Al", "Al", "Al", "La", "La", "La", "Bi", "Bi", "Bi", "La", "La", "La", "La", "Bi", "Bi", "Bi"], "cell": [[5.47, 0.0, 0.0], [0.0, 5.47, 0.0], [0.0, -0.001464, 46.349103]], "positions": [[1.369398, 1.377048, 46.193519], [1.251011, 1.48353, 8.017014], [1.276229, 1.456819, 16.026767], [3.986011, 1.250434, 8.018806], [4.014133, 1.279007, 16.036084], [1.360032, 4.07667, 46.224999], [1.483989, 4.21853, 8.017014], [1.455948, 4.190853, 16.02184], [4.218989, 3.985434, 8.018806], [4.190227, 4.012875, 16.039158], [0.041488, 5.486407, 2.047422], [0.001069, 5.469352, 10.022388], [0.018306, 5.465434, 18.025102], [2.703692, 2.722557, 2.01425], [2.733931, 2.734352, 10.022388], [2.712919, 2.732888, 18.024744], [1.483741, 1.243388, 4.042093], [1.483989, 1.250174, 12.027761], [1.600605, 1.126981, 20.110904], [4.227647, 1.4839, 4.007551], [4.218989, 1.483271, 12.025969], [4.285203, 1.547242, 19.998247], [1.242029, 3.986402, 4.025467], [1.251011, 3.985174, 12.027761], [1.190228, 3.921929, 20.06283], [3.988184, 4.226864, 3.9988], [3.986011, 4.218271, 12.025969], [3.863673, 4.333345, 20.053783], [5.461287, 5.466648, 6.036775], [5.468931, 5.469093, 14.031343], [2.743881, 2.738227, 6.013038], [2.736069, 2.734093, 14.031343], [2.7801, 2.728048, 21.970506], [-0.037379, -8.5e-05, 0.108392], [0.0, 5.469482, 8.01791], [0.00021, 5.46909, 16.018167], [2.735, 2.734482, 8.01791], [2.733015, 2.734116, 16.018076], [0.001481, 5.471387, 4.052755], [0.0, 5.469223, 12.026865], [-0.004812, 5.465622, 20.018196], [2.733057, 2.734287, 3.977728], [2.735, 2.734223, 12.026865], [2.736912, 2.729574, 20.017706], [2.728033, 5.471267, 2.001914], [2.735326, 5.469352, 10.022388], [2.733798, 5.471962, 17.990411], [5.472052, 2.740358, 1.981514], [5.469674, 2.734352, 10.022388], [5.469022, 2.738262, 17.996487], [2.736248, 5.467557, 6.012084], [2.734674, 5.469093, 14.031343], [0.000621, 2.733358, 6.010948], [0.000326, 2.734093, 14.031343], [-0.002793, 2.721272, 22.149916], [1.456569, 1.291747, 23.875387], [1.384693, 1.353475, 31.199531], [1.369638, 1.334274, 38.68986], [4.107438, 1.352399, 24.034879], [4.085331, 1.353502, 31.591156], [4.053054, 1.325618, 39.027682], [4.037041, 1.356966, -0.052671], [1.439361, 4.162441, 23.884052], [1.384669, 4.113619, 31.199543], [1.311721, 4.051787, 38.739247], [4.054646, 4.173187, 23.989063], [4.085307, 4.113646, 31.591168], [4.053273, 4.138371, 39.0483], [4.036237, 4.115175, -0.005648], [0.131334, 5.594434, 25.813629], [0.245284, 5.468558, 33.264568], [0.215836, 5.351397, 40.716827], [2.769985, 2.730418, 25.796949], [2.66207, 2.733558, 33.264568], [2.473721, 2.735766, 40.7276], [1.414797, 1.346328, 27.831879], [1.384669, 1.353496, 35.329594], [1.375215, 1.321286, 42.740547], [4.141165, 1.411351, 27.508127], [4.085307, 1.353468, 34.937969], [4.056675, 1.327597, 42.502052], [1.372649, 4.111431, 27.792941], [1.384693, 4.11364, 35.329607], [1.287671, 4.043822, 42.66901], [4.035329, 4.182627, 27.578324], [4.085331, 4.113612, 34.93798], [4.034891, 4.156029, 42.448346], [5.398138, 5.466566, 21.96991], [5.260143, 5.581181, 29.539066], [5.224716, 5.468552, 37.003006], [5.358561, 5.411755, 44.450942], [2.795509, 2.721625, 29.532693], [2.80793, 2.733551, 37.003006], [2.661988, 2.778567, 44.472438], [0.0364, 5.407957, 23.944558], [0.0, 5.46856, 31.395349], [-0.035922, 5.529861, 38.834556], [2.654171, 2.739753, 23.935369], [2.735, 2.73356, 31.395349], [2.842617, 2.723814, 38.878875], [2.807624, 2.740272, 0.16439], [-0.016481, 5.395193, 27.683533], [0.0, 5.468554, 35.133788], [-0.017879, 5.527074, 42.582287], [2.774838, 2.754353, 27.670925], [2.735, 2.733554, 35.133788], [2.825393, 2.729385, 42.579408], [2.660668, 5.397024, 25.82025], [2.656579, 5.468558, 33.264568], [2.774666, 5.546687, 40.73203], [5.139608, 2.45001, 25.748288], [5.082941, 2.733558, 33.264568], [5.644123, 3.06563, 40.707934], [2.755915, 5.459977, 22.262061], [2.801012, 5.403075, 29.52695], [2.813421, 5.468552, 37.003006], [2.812355, 5.469649, 44.464667], [0.364911, 2.554308, 29.498292], [0.387059, 2.733551, 37.003006], [0.415787, 2.754727, 44.435431]]}}, "run_times": ["r²SCAN relaxation of a strained layer in the DFT code, 4 runs (20 atoms): 29 to 144 s each on 16 vCPUs (AMD EPYC, Intel Xeon).", "r²SCAN bands and permittivity of a strained layer in the DFT code, 2 runs (20 atoms): 87 to 119 s each on 16 vCPUs (Intel Xeon).", "r²SCAN, HSE06, dielectric-dependent hybrid and spin–orbit levels of a strained layer in the DFT code, 2 runs (20 atoms): 132 to 212 s each on 16 vCPUs (AMD EPYC, Intel Xeon).", "r²SCAN relaxation of the superlattice (120 atoms): 241 s on 16 vCPUs (AMD EPYC)."]}